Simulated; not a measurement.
{"formula": "UAs2", "space_group": "P4/nmm", "property": "a calculation that gave no result", "of": "relaxed structure and ground state", "method": {"name": "OFR2", "program": "VASP 6.6.1", "in_general": "The crystal is relaxed with density functional theory in VASP, a plane-wave PAW code, using OFR2, a meta-GGA functional that takes the density's Laplacian in place of the orbitals' kinetic energy, with spin. DFT starts from a learned potential's guess (PET-MAD or PET-OMat) where that lies near the starting structure, and from the starting structure too where the guess goes far. A few collinear magnetic orders are tried wherever a moment survives, and the relaxation keeps the starting symmetry unless such an order lowers it. All this is at 0 K, for perfectly ordered crystals, without zero-point energy, spin–orbit coupling, a Hubbard U or long-range dispersion forces. VASP gives the energies, forces and stresses, and our own optimiser moves the atoms and the cell, with the stress corrected for the finite cutoff. In our tests 14 of 17 magnets with up to four atoms gave a result, for 4 to 38 core-hours each, and most larger ones hadn't after three hours on 16 CPUs. Its stress missed its energy's slope by enough to move the volumes of elemental H, Mn and Fe by 4 to 5%, and its forces on Zr were noisy by up to 0.08 eV/Å. Two elements that it doesn't take here converged in it to energies that seem too low by over 0.1 eV per atom, and a compound could do the same."}, "notes": ["Its times may leave out other runs that it had begun."], "structure": {"relaxed_in": null, "starting_structure": "a measured one from the Crystallography Open Database", "before_relaxation": {"space_group": "P4/nmm", "origin_choice": 2, "cell": {"a": 3.954, "c": 8.116}, "sites": [["U", "2c", 0.25, 0.25, 0.2827], ["As", "2a", 0.75, 0.25, 0], ["As", "2c", 0.25, 0.25, 0.641]]}}, "notes_on_the_results": {"notes": ["The electrons settled in another state when the bands were calculated."]}, "run_times": {"this_calculation": ["VASP, OFR2 single point, 7 runs (light settings): from 88 s (6 atoms, 192 k-points) to 14 min (12 atoms, 98 k-points, spin-polarised) on 4 vCPUs (AMD EPYC), summing to 47 min.", "VASP, OFR2 single point, 8 runs (spin-polarised): from 6.0 min (12 atoms, 96 k-points, light settings) to 3.5 h (12 atoms, 192 k-points) on 16 vCPUs, summing to 7.1 h.", "The learned potential PET-OMat, finite-difference Hessian to precondition DFT's relaxation, 4 runs: from 7 s (6 atoms) to 13 s (12 atoms) on 4 vCPUs, summing to 39 s.", "VASP, OFR2 relaxation (6 atoms, 192 k-points, spin-polarised, 3 steps): 28 min on 16 vCPUs (AMD EPYC).", "VASP, OFR2 relaxation, 2 runs (12 atoms, spin-polarised): 82 min (90 k-points, 4 steps) and 93 min (192 k-points, 3 steps) on 32 vCPUs (AMD EPYC).", "VASP, OFR2 relaxation, with its SCF unconverged, 2 runs (12 atoms, 84 k-points, spin-polarised): 42 to 52 min each on 32 vCPUs (AMD EPYC).", "VASP, check of an input that wasn't run, unfinished: 2 s on 32 vCPUs (AMD EPYC).", "VASP, OFR2 single point with band energies, 3 runs (12 atoms, 192 k-points, bands at 159 k-points, spin-polarised): 55 min to 2.2 h each on 32 vCPUs (AMD EPYC), summing to 4.4 h.", "Together these used 410 vCPU-hours."]}}